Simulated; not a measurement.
{"formula": "W2MoS6", "space_group": "P-6m2", "property": "electronic permittivity and Born charges", "method": {"name": "HSE06 perturbation theory, with the ions held, on the structure from r²SCAN+rVV10", "program": "dft", "known_error": "In our tests of HSE06 on 19 crystals without moments, the electronic permittivity was typically 2% from the measured one, and at worst 35% too low."}, "notes": ["The indices and the reflectance, at normal incidence, hold well below the gap and above the vibrations, and the polarisability is by Clausius and Mossotti's relation. A single permittivity is a mean over directions, and the single index and the reflectance follow from the mean electronic permittivity. The principal indices are listed lowest first, and the birefringence is their spread.", "Tensors have x along a and y in the plane of a and b, and a Born tensor is that of the atom at its site's listed position, with a row for each direction of the field. An element's sites are numbered in the structure's order.", "The structure's stability wasn't tested in HSE06.", "The values leave out spin–orbit coupling."], "caution": "Some of these results are doubtful; see the notes after them.", "values": {"electronic_permittivity": 10.1, "refractive_index": 3.18, "principal_refractive_indices": [2.16, 3.588, 3.588], "birefringence": 1.428, "reflectance_below_the_gap": 0.272, "electronic_polarisability_Å3_per_formula_unit": 30.2, "electronic_permittivity_tensor": [[12.9, 0, 0], [0, 12.9, 0], [0, 0, 4.67]], "born_charges_e": [{"site": "W", "mean": -0.42, "tensor": [[-0.5, 0, 0], [0, -0.5, 0], [0, 0, -0.25]]}, {"site": "Mo", "mean": -0.8, "tensor": [[-1.01, 0, 0], [0, -1.01, 0], [0, 0, -0.39]]}, {"site": "S1", "mean": 0.4, "tensor": [[0.5, 0, 0], [0, 0.5, 0], [0, 0, 0.2]]}, {"site": "S2", "mean": 0.21, "tensor": [[0.25, 0, 0], [0, 0.25, 0], [0, 0, 0.12]]}, {"site": "S3", "mean": 0.21, "tensor": [[0.25, 0, 0], [0, 0.25, 0], [0, 0, 0.12]]}]}, "structure": {"cell": {"a": 3.17, "c": 19.293}, "sites": [["W", "2g", 0, 0, 0.3231], ["Mo", "1c", "1/3", "2/3", 0], ["S", "2g", 0, 0, 0.0807], ["S", "2h", "1/3", "2/3", 0.2421], ["S", "2h", "1/3", "2/3", 0.404]], "relaxed_in": "r²SCAN+rVV10", "starting_structure": "a calculated one from the Alexandria database"}, "ground_state": {"method": "r²SCAN+rVV10", "program": "dft", "energy_above_hull_meV_per_atom": 8, "magnetic_order": "none"}, "notes_on_the_results": {"notes": ["Those differ slightly, which adds to the error of any difference between the runs, and can by itself fail a check.", "The field's k-mesh was a little too coarse. So HSE06's response is corrected by two thirds of the change that r²SCAN shows from that mesh to a converged one, since HSE06's electronic permittivity changed by about that share in our tests. Uncorrected, the mean electronic permittivity is 10.00.", "Where the gap without exact exchange is narrow or closed, as it is here, HSE06's electronic permittivity can be far off.", "The remaining notes are on the crystal's structure and ground state.", "In a separate calculation of its elastic constants at 0 K, a strain lowered the structure's energy, so it came out mechanically unstable. These values are for it undistorted.", "The crystal's relaxation moved far from the starting structure.", "At its size, the gap in r²SCAN+rVV10 is typically 20 to 40% too narrow, by our tests, and can be under half the real one."]}, "run_times": {"this_property": ["HSE06 single point (9 atoms, 36 k-points): 9 s on 16 vCPUs (Intel Xeon).", "HSE06 DFPT permittivity and Born charges with their ground state (9 atoms, 36 k-points): 5.3 min on 16 vCPUs (Intel Xeon).", "r²SCAN DFPT permittivity and Born charges with their ground state (9 atoms, 36 k-points): 73 s on 4 vCPUs (Intel Xeon).", "r²SCAN DFPT permittivity and Born charges with their ground state (9 atoms, 162 k-points, further k-points of its own for the field's response): 40 s on 16 vCPUs (Intel Xeon).", "Together these used 1.7 vCPU-hours."]}}